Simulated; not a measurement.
{"formula": "ScMg2Sb", "space_group": "P4/mmm", "property": "Mössbauer parameters", "of": {"nucleus": "121Sb"}, "method": {"name": "r²SCAN", "program": "dft", "known_error": "In our tests its isomer shifts missed 16 measured ones by 0.5 mm/s on average, and its quadrupole couplings missed 83 measured ones of various elements, three of them Sb's, by 10% in the median."}, "notes": ["The parameters are for atoms at rest. Velocities are for the γ ray of 37.13 keV. The coupling is eQVzz, for the ground level's tabulated quadrupole moment Q of −543 mb (Stone, IAEA, INDC(NDS)-0833, 2021).", "The hyperfine field rests on the calculated magnetic order, leaves out its orbital and dipolar parts, and isn't given as a value. At Sb in Pd₂MnSb it was 15% too large (Phys. Rev. C 13, OSTI 7362589).", "The isomer shift is against InSb, from the density at the nucleus by a straight line that is fitted to the measured shifts of 16 sites. In our tests that line put InSb itself at +0.47 mm/s, and not at zero. How well it ranks similar crystals hasn't been tested.", "Spin–orbit coupling is left out, which can move the gradients at and beside Sb. In our tests it moved some heavy elements' by next to nothing, and Bi's in Bi₂Se₃ by over half.", "The gradients are those of the magnetic state, whose order, uneven filling of the orbitals or slight distortion can give a site a gradient or an asymmetry that the structure's symmetry forbids."], "caution": "The crystal's structure or ground state is in some doubt; see the notes after the results.", "values": {"sites": {"Sb": {"isomer_shift_mm_per_s": 1.28, "quadrupole_coupling_mm_per_s": -5.54, "Vzz_1e21_V_per_m2": 12.6, "asymmetry": 0.03, "Vzz_axis": "along c", "contact_hyperfine_field_T": null}}}, "structure": {"cell": {"a": 4.371, "c": 4.538}, "sites": [["Sc", "1a", 0, 0, 0], ["Mg", "2e", 0, 0.5, 0.5], ["Sb", "1c", 0.5, 0.5, 0]], "relaxed_in": "r²SCAN", "starting_structure": "a calculated one from the Alexandria database"}, "ground_state": {"method": "r²SCAN", "program": "dft", "energy_above_hull_meV_per_atom": 148, "magnetic_order": "antiferromagnetic", "kind_of_order_is_decided_in_this_method": false}, "notes_on_the_results": {"notes": ["At Sb the calculation gives a contact hyperfine field of zero.", "By Löwdin's projections, Sb's valence shell holds 1.72 s and 4.44 p electrons, of which the p orbital along the axis of Vzz holds 1.48 electrons, and the two across it 1.48 each on average. These counts move charge from anions to cations, so they compare only between sites with like neighbours, and to about 0.03 electron. In our tests an imbalance of under 0.2 electron followed the gradient poorly. In a few test crystals an s electron was worth about −19 mm/s of shift, and a p electron +1.", "The remaining notes are on the crystal's structure and ground state.", "The magnetic order is undecided, since the lowest states are too close to rank with confidence. Only some starts reach its moments, and DFT often gives such a metal moments that the real one lacks, so this one's may not be real."]}, "run_times": {"this_property": ["r²SCAN single point with electric field gradients, 2 runs (8 atoms, spin-polarised): 34 s (1,100 k-points) and 81 s (2,352 k-points) on 16 vCPUs (Intel Xeon).", "r²SCAN single point (8 atoms, 1,458 k-points, spin-polarised): 49 s on 16 vCPUs (Intel Xeon).", "Together these used 44 vCPU-minutes."]}}